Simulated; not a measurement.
{"formula": "Na2AgMnCl5", "space_group": "Cmc2_1", "property": "effective masses", "method": {"name": "r²SCAN+U without spin–orbit coupling or phonons, as the bare bands' conductivity masses, averaged over each edge's carriers at 300 K", "program": "The DFT code and BoltzTraP2 26.3.1"}, "notes": ["A carrier's mass is the harmonic mean over directions.", "The distance to the next band is the least at one k-point, among the states within 0.1 eV of the edge.", "The masses are averaged over magnetic domains.", "The moments are held in their order, which a real crystal may have lost at 300 K. Another order, even of nearly the same energy, can halve or double a heavy mass.", "These masses can depend strongly on the U, and with the same U two codes differed by a quarter in one of our tests. Real carriers in such a crystal may hop as small polarons, which are left out.", "The remaining notes are on the crystal's structure and ground state.", "In our tests on five chlorides and bromides, the gap in r²SCAN with a U was up to 1.5 eV too narrow.", "r²SCAN+U can choose the wrong magnetic order, or give one to a crystal that really has none."], "caution": "Some of these results are doubtful; see the notes after them.", "structure": {"cell": {"a": 3.831, "b": 16.116, "c": 13.787}, "sites": [["Na", "4a", 0, 0.0678, 0], ["Na", "4a", 0, 0.1427, 0.3907], ["Ag", "4a", 0, 0.4466, 0.2228], ["Mn", "4a", 0, 0.2456, 0.6244], ["Cl", "4a", 0, 0.0922, 0.5979], ["Cl", "4a", 0, 0.2472, 0.9895], ["Cl", "4a", 0, 0.269, 0.2481], ["Cl", "4a", 0, 0.3958, 0.6347], ["Cl", "4a", 0, 0.4867, 0.8865]], "relaxed_in": "r²SCAN+U (U = 1.7 eV on Mn)", "starting_structure": "a calculated one from the Alexandria database"}, "values": {"electron_mass_mₑ": 0.46, "electron_masses_by_direction_mₑ": {"along c": 0.44, "along a": 0.46, "along b": 0.48}, "electron_density_of_states_mass_mₑ": 0.45, "effective_density_of_conduction_states_at_300_K_per_cm3": 7.7e+18, "distance_to_the_next_conduction_band_of_its_spin_eV": 0.55, "hole_mass_mₑ": 5.5, "hole_masses_by_direction_mₑ": {"along b": 2.8, "along a": 7.0, "along c": 19}, "hole_density_of_states_mass_mₑ": 6.6, "effective_density_of_valence_states_at_300_K_per_cm3": 4.3e+20, "distance_to_the_next_valence_band_of_its_spin_eV": 0.0}, "ground_state": {"method": "r²SCAN+U", "program": "dft", "energy_above_hull_meV_per_atom": 37, "magnetic_order": "antiferromagnetic"}, "notes_on_the_results": {"notes": ["The magnetic cell is twice as large as the crystal's primitive cell. That folds the bands, so the next band can be the same one, brought from another wavevector."], "on_the_method": {"known_error": "We have no test on magnets or on bands as narrow as its holes', whose masses depend strongly on the functional and the U, and whose real carriers often hop as small polarons."}}, "run_times": {"this_property": ["r²SCAN+U single point with band energies, 8 runs (36 atoms, 72 k-points, spin-polarised): from 2.6 min (bands at 40 k-points) to 11 min (bands at 160 k-points) on 16 vCPUs, summing to 64 min.", "BoltzTraP2, band interpolation and Boltzmann transport (36 atoms, 16 bands, 382 irreducible k-points): 13 s on 4 vCPUs (AMD EPYC).", "Together these used 17 vCPU-hours."]}}